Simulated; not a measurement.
{"material": "amorphous Hf₇₄Al₁₈La₈ oxide", "nominal_atomic_percent": {"Al": 6.27, "Hf": 25.78, "La": 2.79, "O": 65.16}, "how_its_cells_were_made": "The learned potential PET-MAD-S 1.6 cooled 6 melts of about 100 atoms (starting temperature 4200 to 4500 K) at 92 to 280 K/ps, with its pressure corrected to DFT's, to 45% of their starting temperature, and then to 300 K in a few ps. VASP, in r²SCAN+rVV10 without spin, then relaxed each glass's atoms and volume at 0 K. Springs kept the hot anions from pairing. So fast a quench leaves more disorder than a real glass has, and the composition may really crystallise or unmix.", "cell": "Number 4 of 6. One cell's values scatter about the glass's.", "atoms_in_the_cell": {"Al": 6, "Hf": 26, "La": 2, "O": 64}, "structure": {"method": "A learned potential's quench, last relaxed in r²SCAN+rVV10 by our DFT code.", "cubic_cell_side_angstrom": 10.593, "positions_angstrom": {"Al": [[3.36, 3.47, 1.73], [0.48, 6.48, 4.19], [6.74, 10.32, 1.23], [6.2, 4.68, 2.73], [3.38, 5.62, 9.83], [1.38, 8.35, 7.48]], "Hf": [[5.97, 0.61, 8.14], [3.35, 6.12, 3.28], [5.9, 7.3, 0.77], [4.34, 8.99, 6.1], [3.76, 2.21, 5.22], [6.3, 7.46, 4.14], [8.55, 4.84, 4.15], [1.13, 3.47, 3.79], [1.44, 9.31, 4.25], [0.34, 2.63, 9.27], [0.57, 9.52, 0.43], [3.85, 9.13, 9.46], [0.62, 5.57, 0.9], [10.1, 5.66, 7.48], [6.18, 7.14, 8.01], [3.73, 2.62, 9.3], [3.16, 5.75, 6.49], [8.85, 0.48, 9.49], [6.47, 0.33, 4.25], [9.17, 7.61, 9.73], [1.43, 0.73, 6.75], [6.02, 3.56, 6.92], [3.77, 0.16, 1.56], [9.72, 1.13, 3.32], [9.01, 2.39, 6.37], [8.98, 8.54, 2.61]], "La": [[7.15, 3.32, 0.19], [8.75, 9.17, 6.23]], "O": [[5.13, 9.21, 4.26], [2.6, 9.55, 7.96], [4.16, 7.24, 7.4], [6.52, 7.75, 6.14], [5.6, 0.6, 2.34], [10.28, 8.13, 4.26], [2.08, 4.67, 2.2], [5.72, 2.87, 9.08], [0.24, 0.69, 10.22], [3.23, 4.69, 8.32], [6.52, 5.43, 1.12], [4.27, 4.14, 5.89], [10.07, 1.12, 7.65], [2.73, 10.15, 3.01], [4.54, 2.0, 7.23], [3.95, 4.22, 0.14], [7.65, 3.64, 2.67], [7.17, 7.46, 9.78], [0.29, 2.36, 2.36], [6.52, 5.39, 4.28], [0.32, 8.54, 9.1], [5.91, 10.51, 6.2], [0.45, 9.47, 6.52], [7.86, 10.01, 8.17], [1.77, 7.36, 3.14], [0.45, 0.49, 4.72], [9.89, 5.73, 9.72], [5.12, 9.38, 0.57], [7.86, 4.03, 6.0], [7.69, 9.09, 4.19], [7.13, 8.59, 1.71], [4.52, 4.4, 2.72], [4.54, 7.04, 9.85], [2.94, 2.55, 3.36], [5.39, 9.18, 8.17], [9.0, 2.51, 9.86], [4.31, 0.56, 9.42], [8.36, 0.93, 5.03], [6.25, 5.22, 7.95], [10.22, 3.7, 7.62], [2.1, 6.5, 0.07], [9.03, 9.48, 0.14], [7.01, 0.74, 10.36], [2.01, 1.88, 8.39], [1.72, 2.54, 5.7], [9.8, 3.06, 4.55], [1.1, 3.9, 10.46], [8.11, 0.29, 2.38], [3.34, 1.96, 0.76], [4.31, 6.68, 4.94], [0.02, 9.92, 2.4], [7.37, 1.99, 7.44], [9.93, 5.82, 5.48], [4.91, 7.12, 2.51], [1.29, 6.55, 7.42], [10.15, 7.49, 1.09], [2.53, 9.6, 0.34], [1.9, 5.35, 4.8], [8.21, 6.76, 3.29], [10.41, 5.23, 3.01], [2.4, 8.2, 5.71], [8.75, 7.15, 7.74], [3.12, 0.2, 5.68], [5.7, 2.13, 4.73]]}}, "density": {"method": "The volume that VASP's r²SCAN+rVV10 gave after the learned potential's quench.", "known_error": "It was 4% from the measured density (root mean square) in 45 oxide glasses and dense films.", "g_per_cm3": 8.53}, "thermal_conductivity": {"method": "Calculated by the harmonic theory of Allen and Feldman, in r²SCAN+rVV10 without spin, by our plane-wave PAW DFT code. That relaxed the cell's atoms again at its volume, to 0.003 eV/Å, and found its force constants by perturbation theory, at 500 eV and Γ. They were interpolated to 4×4×4 wavevectors, with the long-ranged forces of the Born charges. A mode's diffusivity sums its couplings to the others by the heat flux, and we gave that sum's delta function a Gaussian's standard deviation of 1.2 meV, which is four spacings of the lower half of the modes. The modes have Bose–Einstein statistics, and the structure is frozen at every temperature. Anharmonicity, the long free paths of sound waves, any electrons' heat and a film's interfaces are left out.", "known_error": "It usually reads low, and it failed its check on films. For about 55 bulk oxide glasses at room temperature, it gave a median 0.8 of the measured value, and 0.65 to 1.1 for eight in ten. About a quarter of those were measured as diffusivities, which we multiplied by our own heat capacities. For 19 oxide and nitride films the median was 0.8 too, but that range was 0.5 to 1.6, and it predicted the changes between one laboratory's films no better than assuming none. In–Zn and In–Ga–Zn oxides read 0.45 to 0.75, and no oxide of Hf or Zr could be checked. Other temperatures are nearly unchecked, and the cold values can be much lower still, as Si₃N₄'s was at 100 K.", "at_300_k_w_per_m_k": 0.839, "along_x_y_and_z_at_300_k_w_per_m_k": [0.909, 0.806, 0.802], "by_temperature_w_per_m_k": {"100 K": 0.393, "150 K": 0.553, "200 K": 0.678, "250 K": 0.772, "300 K": 0.839, "400 K": 0.925, "500 K": 0.973, "600 K": 1.0}}, "dielectric_response": {"method": "Perturbation theory in r²SCAN+rVV10 by our DFT code, on a shifted 2×2×2 mesh, with the ions' part from the harmonic modes at Γ. One soft mode can dominate that part in a cell.", "known_error": "These weren't themselves checked against measurements. In 356 oxide cells both constants were a median 2% above those of a method in VASP, whose static constant erred by about 25% against measured oxides. That one was 1.6 to 1.8 times too high for five of nine films with much La or Zr, and only 0.4 to 0.6 of the four highest measured constants, those of Nb₂O₅, SrTa₂O₆, LaLuO₃ and a bismuth borate.", "electronic_dielectric_constant": 4.19, "static_dielectric_constant": 20.8, "mean_born_charges_e": {"Al": 2.98, "Hf": 4.93, "La": 4.37, "O": -2.42}}, "notes_on_the_results": {"remarks": ["1 of the 6 melts showed Bragg peaks at first, and ended amorphous only when cooled again, faster."]}, "run_times": ["r²SCAN+rVV10 relaxation, perturbation theory with a field and Allen–Feldman sums in our DFT code (98 atoms): 707 s on 16 vCPUs (AMD EPYC)."]}